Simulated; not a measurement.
{"formula": "Ba2Ca2Bi2Se", "space_group": "I4/mmm", "property": "Bader charges", "method": {"name": "r²SCAN+rVV10, with Bader's analysis of the density", "program": "our DFT code", "known_error": "In our tests on over 100 crystals, our DFT code's and VASP's mean charges of an element differed by 0.01 e in the median, and by about 0.3 e at most, in perchlorates, where our DFT code's match a calculation with all the electrons."}, "notes": ["A Bader charge is not an oxidation state: in a salt it's usually smaller, and in an alloy it also counts how the atoms share the space.", "Our own script averages the atoms' charges, and gives any maximum of the density on a bond between two like atoms of a non-metal or metalloid to those atoms.", "The values leave out spin–orbit coupling.", "The remaining notes are on the crystal's structure and ground state.", "The ground state's two gaps alone don't show whether spin–orbit coupling has inverted the bands.", "Without spin–orbit coupling, the gap in r²SCAN+rVV10 of a compound of Pb, Bi or Po can be far wider than the real one, as it is in PbTe and Bi₂Te₃.", "With spin–orbit coupling a gap in r²SCAN+rVV10 is usually too narrow, unless the bands are inverted, so it needn't be nearer the real one than the gap without."], "structure": {"cell": {"a": 5.377, "c": 18.264}, "sites": [["Ba", "4e", 0, 0, 0.1759], ["Ca", "4c", 0, 0.5, 0], ["Bi", "4e", 0, 0, 0.3734], ["Se", "2a", 0, 0, 0]], "relaxed_in": "r²SCAN+rVV10", "starting_structure": "a calculated one from the Alexandria database"}, "values": {"mean_charges_e": {"Ba": 1.32, "Ca": 1.4, "Bi": -1.95, "Se": -1.53}, "mean_basin_volumes_Å3": {"Ba": 33.7, "Ca": 15.2, "Bi": 66.3, "Se": 33.5}}, "ground_state": {"method": "r²SCAN+rVV10", "program": "our DFT code", "energy_above_hull_meV_per_atom": 34, "magnetic_order": "none"}, "run_times": {"this_property": ["Our DFT code, r²SCAN+rVV10 single point with Bader charges (7 atoms, 147 k-points): 15 s on 4 vCPUs (AMD EPYC)."]}}